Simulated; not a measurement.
{"subject": "A step of wet etching: the Si–Si bond of SiF₃–Si(OH)₃, attacked in water by water, with 3 further water molecules", "context": "The cluster is a free molecule that stands for one site of silicon, with no lattice to hold it. The etchant is met in rinses and every aqueous bath. Clusters and etchants are crossed systematically, so this needn't be a workable etch, and one step's rate isn't a film's etch rate.", "cluster_smiles": "O[Si:2](O)(O)[Si:1](F)(F)F", "etchant_smiles": "[OH2:3]", "numbered_atoms": "1 is the centre, 2 leaves it, and 3 or an atom like it attacks. Protons on N, O, S and halogens are free to move, so the names are of the starting forms.", "total_charge": 0, "method": {"search": "A learned potential (OrbMol-v2), with a correction for the solvent that we fitted to DFT, searched at random for the complexes, intermediates and saddles, with protons passing directly or by way of the other molecules. It kept only paths on which the named etchant breaks the named bond, though a water may bind the centre too, and which leave the cluster's other bonds whole. So an attack by another of the molecules, on another bond or on a capping group may be faster. Most of that search ran on a quicker network that we taught to copy the potential, which then refined the lowest. All structures are closed shells, so no path by way of radicals, or of the solid's own electrons and holes, was searched.", "structures_and_vibrations": "B3LYP-D4 in PySCF, in a C-PCM continuum of water with SMD's radii (but at least 2 Å for metals), then converged the lowest candidates, followed each saddle downhill to both its ends by relaxations in short steps, and gave the vibrations, by differences of its forces. Its basis is def2-SVP on H to F, and def2-TZVP on heavier atoms without the main groups' f functions, with diffuse functions on N, chalcogens and halogens. Every structure, vibration and energy here is from DFT or beyond. ", "energies": "Final energies are single points by PySCF, in the def2-TZVPD basis with density fitting, in SMD's continuum of water at 25 °C, with SMD18's radii for Br and I and at least 2 Å for each metal. Elements past Kr have def2's scalar-relativistic core potentials, and there is no other relativity, no spin–orbit coupling and no counterpoise correction. The second continuum is C-PCM, with 1.2 times the van der Waals radii (1.32 Å for H, and at least 2.4 Å for metals) and no surface tensions. The values in a vacuum are on the same structures. There most ions with two or more negative charges don't bind their last electrons, which only the basis holds in. CCSD(T) is a composite estimate of its basis limit in a vacuum, with ωB97M-V's solvation energy added: Hartree–Fock in quadruple zeta, MP2's correlation extrapolated from triple and quadruple zeta (both by PySCF), and Psi4's DLPNO-CCSD(T) less its local MP2 in triple zeta, with its normal cut-offs, but for a tight one on pairs and looser ones on triples. The bases are jun-cc-pV(n+d)Z for H, B to F and Al to Cl, cc-pwCVnZ for the d block, and aug-cc-pwCVnZ less its highest diffuse shell for the heavier p block, with core potentials from Cu on. The d block's outer cores and the heavier p block's d shells are correlated, and other cores are frozen. On 14 small reactions of ours, the local approximation was 0.014 eV (0.6% of their mean size) from canonical CCSD(T) on average, and at most 0.04 eV (3%), and bound every complex a little too weakly.", "charges_and_bond_orders": "Charges, Wiberg's bond orders (both in intrinsic atomic orbitals) and frontier levels are ωB97M-V's in SMD. Atoms are numbered by their lines in that point's own structure, and angles are in degrees.", "free_energies": "A free energy adds to each method's energy the zero-point and thermal terms of a rigid rotor and harmonic oscillator, with Grimme's free-rotor entropy for soft modes, at 1 mol/L. Each state is the lowest arrangement that was found for it, with no symmetry number or entropy of conformers, so values are for one bond. Changes of conformer and of hydrogen bonds, the moves of protons away from an intermediate's centre or within the reactants' and products' complexes, and a metal's uptake of water are all taken to be fast.", "barriers_and_rates": "The barrier is the largest rise in free energy along the path, from the separate reactants, their complex, or any intermediate that is reached before that rise's top. B3LYP-D4, with estimated thermal terms, judges which minima off the path are so reached. But where such a minimum seemed deep enough to raise the barrier, and its way in lay within about 30 kJ/mol of that top, ωB97M-V at 25 °C settles it for all methods. Every method's barrier is along the path that is lowest by ωB97M-V, which needn't be its own lowest. Rates are Eyring's, with no tunnelling or recrossing. The continuum is that of pure water at 25 °C at every temperature, which is a rough stand-in for a hot or concentrated bath, and its own entropy is counted in the energy. Bringing molecules together costs a gas's entropy here, so a barrier from the separate reactants probably grows too fast with temperature, by roughly 15 kJ/mol in 100 K, and these rates give no reliable activation energy."}, "known_errors": "These calculations missed their check against measurements, in every method. On 31 measured rates of molecules in water, ωB97M-V's barriers are 13 kJ/mol (17%) off on average, which is over a hundredfold in rate. It orders 49 of 53 clearly different pairs of molecules' rates rightly, but its differences are about as far off as the measured ones are large. Against 19 etch rates of Si, Ge and their compounds, each taken as one site's barrier, it's 27 kJ/mol (30%) off, and orders only 16 of 21 clear pairs rightly, so it doesn't predict selectivities. Its 22 activation energies are 30 kJ/mol (51%) too low on average. No molecule tested an oxidation, fluoride's attack on Si, or any bond of Si or Ge but Si–O, and nothing tested HfO₂, ZrO₂, a low-k film or any III–V compound but AlN. For Si–Si and Si–H bonds, ωB97M-V's barriers are 4 kJ/mol (5%) off on average against five etch rates of silicon, in baths with no oxidant. In our own tests, three new searches in place of the one, with an earlier and less thorough way of following them up, moved 102 barriers by 4 kJ/mol (6%) on average, 13 of them by over 10, and by at most 26. Converging and vibrating the structures again in a triple-zeta basis on every atom moved 21 smaller cases' barriers by 1.2 kJ/mol (1.4%) on average, and by at most 4. The forces leave out the grid's response. Adding it, on a finer grid, moved 34 structures' free energies by 0.3 kJ/mol on average (0.4% of a typical barrier), and by at most 3.", "separate_reactants": {"about": "The zero of every level is the cluster alone at 1 mol/L, and the etchant together with its waters at 13.8 mol/L, which is pure water's 55.3 shared among such clusters, each in the continuum.", "cluster": {"centre": "Si5", "centre's_charge": 1.6, "centre's_neighbours": [{"atoms": "Si5–Si2", "group": "Si(O)(O)(O), which leaves", "length_ang": 2.335, "bond_order": 0.81, "charge": 1.54}, {"atoms": "Si5–F6", "group": "F", "length_ang": 1.603, "bond_order": 0.64, "charge": -0.58, "hydrogen_bonds_accepted": 0, "angle_from_the_leaving_atom": 114}, {"atoms": "Si5–F7", "group": "F", "length_ang": 1.602, "bond_order": 0.64, "charge": -0.58, "hydrogen_bonds_accepted": 0, "angle_from_the_leaving_atom": 113}, {"atoms": "Si5–F8", "group": "F", "length_ang": 1.603, "bond_order": 0.64, "charge": -0.58, "hydrogen_bonds_accepted": 0, "angle_from_the_leaving_atom": 114}], "highest_filled_eV": -11.007, "lowest_empty_eV": 0.698}, "etchant_with_its_waters": {"molecules": "4 H₂O", "highest_filled_eV": -11.552}}, "mechanism": "associative: the centre takes a new group, and the bond breaks afterwards", "lowest_path_found": [{"point": "the reactants' complex", "molecules": "Si₂H₃O₃F₃ + 4 H₂O", "free_energy_at_25_C_kJ_per_mol": {"ωB97M-V": 1.9, "PBE0-D3(BJ)": -3.6, "r²SCAN-D4": -5.0, "LC-ωPBE-D3(BJ)": 2.3, "ωB97M-V in C-PCM": 3.4}, "energy_without_thermal_terms_by_ωB97M-V_kJ_per_mol": -45.0, "centre": "Si5", "centre's_charge": 1.55, "centre's_neighbours": [{"atoms": "Si5–Si2", "group": "Si(O)(O)(O), which leaves", "length_ang": 2.342, "bond_order": 0.79, "charge": 1.55}, {"atoms": "Si5–F6", "group": "F", "length_ang": 1.608, "bond_order": 0.64, "charge": -0.58, "hydrogen_bonds_accepted": 0, "angle_from_the_leaving_atom": 114}, {"atoms": "Si5–F7", "group": "F", "length_ang": 1.609, "bond_order": 0.63, "charge": -0.58, "hydrogen_bonds_accepted": 0, "angle_from_the_leaving_atom": 113}, {"atoms": "Si5–F8", "group": "F", "length_ang": 1.608, "bond_order": 0.64, "charge": -0.58, "hydrogen_bonds_accepted": 0, "angle_from_the_leaving_atom": 115}]}, {"point": "saddle 1", "what": "Between the two ends of its descents, Si5–O9 forms, H17 moves from O9 to O12 and H22 moves from O12 to O1.", "unstable_mode_per_cm": "455i", "that_mode_mostly_changes": ["O12–H22", "O1–H22"], "free_energy_at_25_C_kJ_per_mol": {"ωB97M-V": 40.9, "PBE0-D3(BJ)": 35.0, "r²SCAN-D4": 28.7, "LC-ωPBE-D3(BJ)": 36.3, "ωB97M-V in C-PCM": 47.8}, "energy_without_thermal_terms_by_ωB97M-V_kJ_per_mol": -6.8, "centre": "Si5", "centre's_charge": 1.6, "centre's_neighbours": [{"atoms": "Si5–Si2", "group": "Si(O)(O)(O), which leaves", "length_ang": 2.362, "bond_order": 0.8, "charge": 1.42}, {"atoms": "Si5–F6", "group": "F", "length_ang": 1.646, "bond_order": 0.59, "charge": -0.61, "hydrogen_bonds_accepted": 0, "angle_from_the_leaving_atom": 124}, {"atoms": "Si5–F7", "group": "F", "length_ang": 1.713, "bond_order": 0.49, "charge": -0.65, "hydrogen_bonds_accepted": 0, "angle_from_the_leaving_atom": 89}, {"atoms": "Si5–F8", "group": "F", "length_ang": 1.646, "bond_order": 0.58, "charge": -0.61, "hydrogen_bonds_accepted": 0, "angle_from_the_leaving_atom": 124}, {"atoms": "Si5–O9", "group": "OH", "length_ang": 1.78, "bond_order": 0.54, "charge": -0.87, "hydrogen_bonds_accepted": 2, "angle_from_the_leaving_atom": 89}], "other_changing_bonds": [{"atoms": "O1–H22", "length_ang": 1.154, "bond_order": 0.47}, {"atoms": "O9–H17", "length_ang": 1.671, "bond_order": 0.13}, {"atoms": "O12–H22", "length_ang": 1.27, "bond_order": 0.36}]}, {"point": "intermediate 1", "what": "an adduct", "molecules": "Si₂H₄O₄F₃⁻ + H₃O⁺ + 2 H₂O", "free_energy_at_25_C_kJ_per_mol": {"ωB97M-V": 11.2, "PBE0-D3(BJ)": 8.3, "r²SCAN-D4": 1.8, "LC-ωPBE-D3(BJ)": 9.9, "ωB97M-V in C-PCM": 25.1}, "energy_without_thermal_terms_by_ωB97M-V_kJ_per_mol": -55.4, "centre": "Si5", "centre's_charge": 1.55, "centre's_neighbours": [{"atoms": "Si5–Si2", "group": "Si(O)(O)(O), which leaves", "length_ang": 2.345, "bond_order": 0.8, "charge": 1.44}, {"atoms": "Si5–F6", "group": "F", "length_ang": 1.644, "bond_order": 0.59, "charge": -0.6, "hydrogen_bonds_accepted": 0, "angle_from_the_leaving_atom": 124}, {"atoms": "Si5–F7", "group": "F", "length_ang": 1.729, "bond_order": 0.47, "charge": -0.66, "hydrogen_bonds_accepted": 0, "angle_from_the_leaving_atom": 89}, {"atoms": "Si5–F8", "group": "F", "length_ang": 1.735, "bond_order": 0.45, "charge": -0.64, "hydrogen_bonds_accepted": 1, "angle_from_the_leaving_atom": 93}, {"atoms": "Si5–O11", "group": "OH", "length_ang": 1.695, "bond_order": 0.65, "charge": -0.86, "hydrogen_bonds_accepted": 1, "angle_from_the_leaving_atom": 120}]}, {"point": "saddle 2", "what": "Between the two ends of its descents, Si5–Si2 breaks and H22 moves from O12 to Si2.", "unstable_mode_per_cm": "127i", "that_mode_mostly_changes": ["Si2–H22", "Si2–Si5"], "free_energy_at_25_C_kJ_per_mol": {"ωB97M-V": 88.1, "PBE0-D3(BJ)": 89.6, "r²SCAN-D4": 85.6, "LC-ωPBE-D3(BJ)": 108.5, "ωB97M-V in C-PCM": 92.5}, "energy_without_thermal_terms_by_ωB97M-V_kJ_per_mol": 33.4, "centre": "Si5", "centre's_charge": 2.05, "centre's_neighbours": [{"atoms": "Si5–Si2", "group": "Si(O)(O)(O), which leaves", "length_ang": 3.272, "bond_order": 0.18, "charge": 0.94}, {"atoms": "Si5–F6", "group": "F", "length_ang": 1.595, "bond_order": 0.64, "charge": -0.57, "hydrogen_bonds_accepted": 0, "angle_from_the_leaving_atom": 78}, {"atoms": "Si5–F7", "group": "F", "length_ang": 1.603, "bond_order": 0.63, "charge": -0.59, "hydrogen_bonds_accepted": 0, "angle_from_the_leaving_atom": 179}, {"atoms": "Si5–F8", "group": "F", "length_ang": 1.595, "bond_order": 0.64, "charge": -0.57, "hydrogen_bonds_accepted": 0, "angle_from_the_leaving_atom": 76}, {"atoms": "Si5–O12", "group": "OH", "length_ang": 1.612, "bond_order": 0.8, "charge": -0.91, "hydrogen_bonds_accepted": 0, "angle_from_the_leaving_atom": 78}], "other_changing_bonds": [{"atoms": "Si2–H22", "length_ang": 2.569, "bond_order": 0.08}]}, {"point": "the products' complex", "molecules": "SiH₂O₂F₃⁻ + SiH₄O₃ + H₃O⁺ + H₂O", "free_energy_at_25_C_kJ_per_mol": {"ωB97M-V": -119.5, "PBE0-D3(BJ)": -106.3, "r²SCAN-D4": -126.5, "LC-ωPBE-D3(BJ)": -110.3, "ωB97M-V in C-PCM": -112.9}, "energy_without_thermal_terms_by_ωB97M-V_kJ_per_mol": -182.8, "centre": "Si5", "centre's_charge": 2.02, "centre's_neighbours": [{"atoms": "Si5–Si2", "group": "SiH(O)(O)(O), which leaves", "length_ang": 4.567, "bond_order": 0, "charge": 1.7}, {"atoms": "Si5–F6", "group": "F", "length_ang": 1.681, "bond_order": 0.51, "charge": -0.65, "hydrogen_bonds_accepted": 0}, {"atoms": "Si5–F7", "group": "F", "length_ang": 1.705, "bond_order": 0.51, "charge": -0.65, "hydrogen_bonds_accepted": 0}, {"atoms": "Si5–F8", "group": "F", "length_ang": 1.64, "bond_order": 0.59, "charge": -0.6, "hydrogen_bonds_accepted": 0}, {"atoms": "Si5–O10", "group": "OH", "length_ang": 1.676, "bond_order": 0.68, "charge": -0.87, "hydrogen_bonds_accepted": 1}, {"atoms": "Si5–O12", "group": "OH", "length_ang": 1.687, "bond_order": 0.65, "charge": -0.85, "hydrogen_bonds_accepted": 1}]}], "barrier": {"at_25_C_kJ_per_mol": {"ωB97M-V": 88.1, "PBE0-D3(BJ)": 93.2, "r²SCAN-D4": 90.5, "LC-ωPBE-D3(BJ)": 108.5, "ωB97M-V in C-PCM": 92.5}, "range_over_the_methods_kJ_per_mol": 20.4, "that_range_as_percent_of_ωB97M-V's_barrier": 23, "by_ωB97M-V_it_runs": "from the separate reactants to saddle 2", "its_parts_by_ωB97M-V_kJ_per_mol": {"energy_in_a_vacuum": 20.7, "the_continuum": 12.7, "zero_point_energy": 7.5, "thermal_enthalpy": -3.8, "minus_T_times_entropy": 50.9}, "the_same_rise_by_the_structures'_B3LYP-D4_kJ_per_mol": 94.6}, "rates": [{"celsius": 25, "barrier_by_ωB97M-V_kJ_per_mol": 88.1, "log10_of_the_rate_per_second_in_pure_water": {"ωB97M-V": -2.6, "PBE0-D3(BJ)": -3.5, "r²SCAN-D4": -3.1, "LC-ωPBE-D3(BJ)": -6.2, "ωB97M-V in C-PCM": -3.4}}, {"celsius": 80, "barrier_by_ωB97M-V_kJ_per_mol": 98.1, "log10_of_the_rate_per_second_in_pure_water": {"ωB97M-V": -1.6, "PBE0-D3(BJ)": -1.9, "r²SCAN-D4": -1.3, "LC-ωPBE-D3(BJ)": -4.7, "ωB97M-V in C-PCM": -2.3}}, {"celsius": 160, "barrier_by_ωB97M-V_kJ_per_mol": 113.1, "log10_of_the_rate_per_second_in_pure_water": {"ωB97M-V": -0.7, "PBE0-D3(BJ)": -0.9, "r²SCAN-D4": -0.4, "LC-ωPBE-D3(BJ)": -3.1, "ωB97M-V in C-PCM": -1.2}}], "other_minima": [{"point": "intermediate 2", "what": "an adduct", "molecules": "Si₂H₅O₄F₃ + 3 H₂O", "free_energy_at_25_C_kJ_per_mol": {"ωB97M-V": 5.9, "PBE0-D3(BJ)": 6.3, "r²SCAN-D4": 1.9, "LC-ωPBE-D3(BJ)": 5.8, "ωB97M-V in C-PCM": 13.4}, "energy_without_thermal_terms_by_ωB97M-V_kJ_per_mol": -51.8, "centre": "Si5", "centre's_charge": 1.54, "centre's_neighbours": [{"atoms": "Si5–Si2", "group": "Si(O)(O)(O), which leaves", "length_ang": 2.345, "bond_order": 0.8, "charge": 1.48}, {"atoms": "Si5–F6", "group": "F", "length_ang": 1.687, "bond_order": 0.52, "charge": -0.63, "hydrogen_bonds_accepted": 0, "angle_from_the_leaving_atom": 92}, {"atoms": "Si5–F7", "group": "F", "length_ang": 1.631, "bond_order": 0.6, "charge": -0.6, "hydrogen_bonds_accepted": 0, "angle_from_the_leaving_atom": 122}, {"atoms": "Si5–F8", "group": "F", "length_ang": 1.632, "bond_order": 0.6, "charge": -0.6, "hydrogen_bonds_accepted": 0, "angle_from_the_leaving_atom": 122}, {"atoms": "Si5–O9", "group": "OH₂", "length_ang": 1.954, "bond_order": 0.36, "charge": -0.73, "hydrogen_bonds_accepted": 0, "angle_from_the_leaving_atom": 94}]}], "net_reaction": {"about": "That bond's reaction with the neutral reagent, between separate molecules in the continuum with no explicit water, each at 1 mol/L but for water, which is pure. Against eight measured equilibria, ωB97M-V's net reactions are 28 kJ/mol (109%) too favourable for the four in which HF replaces a borate's OH, and 6 (47%) off on average for the rest.", "smiles": "O + O[Si](O)(O)[Si](F)(F)F >> O[SiH](O)O + O[Si](F)(F)F", "free_energy_at_25_C_kJ_per_mol": {"ωB97M-V": -135.2, "PBE0-D3(BJ)": -118.0, "r²SCAN-D4": -131.9, "LC-ωPBE-D3(BJ)": -121.3, "CCSD(T)": -136.4, "ωB97M-V in C-PCM": -139.0}, "energy_without_thermal_terms_by_ωB97M-V_kJ_per_mol": -116.9}, "other_saddles_or_held_points": {"about": "These are the structures' own B3LYP-D4 energies, with no thermal terms, above the reactants' complex. None is on the paths above.", "list": [{"between": ["the reactants' complex", "intermediate 2"], "is_a_saddle": true, "energy_kJ_per_mol": 16.7, "changing_bonds_ang": ["Si–O 2.22"]}, {"between": ["intermediate 2", "an adduct"], "is_a_saddle": true, "energy_kJ_per_mol": 33.5, "changing_bonds_ang": ["Si–O 2.44"]}, {"between": ["the reactants' complex", "an adduct"], "is_a_saddle": true, "energy_kJ_per_mol": 39.8, "changing_bonds_ang": ["Si–O 2.53", "Si–O 2.14"]}, {"between": ["an adduct", "an adduct"], "is_a_saddle": true, "energy_kJ_per_mol": 46.5, "changing_bonds_ang": ["O–H 1.32", "O–H 1.12"]}, {"between": ["the products' complex", "an intermediate with the bond broken and a new group on the centre"], "is_a_saddle": true, "energy_kJ_per_mol": 83.3, "changing_bonds_ang": ["Si–H 1.95", "O–H 1.03", "O–H 1.14", "O–H 1.50"]}, {"between": ["an intermediate with the bond broken and a new group on the centre", "an intermediate with the bond broken and a new group on the centre"], "is_a_saddle": false, "energy_kJ_per_mol": 91.5, "changing_bonds_ang": ["Si–O 3.37"]}, {"between": ["an intermediate with the bond broken and a new group on the centre", "an intermediate with the bond broken and a new group on the centre"], "is_a_saddle": true, "energy_kJ_per_mol": 93.7, "changing_bonds_ang": ["O–H 1.23", "O–H 1.19"]}, {"between": ["an intermediate with the bond broken and a new group on the centre", "an adduct"], "is_a_saddle": true, "energy_kJ_per_mol": 110.3, "changing_bonds_ang": ["Si–Si 3.43", "O–H 1.03", "O–H 1.43", "O–H 1.06", "O–H 1.53"]}, {"between": ["an intermediate with the bond broken and a new group on the centre", "an adduct"], "is_a_saddle": true, "energy_kJ_per_mol": 113.8, "changing_bonds_ang": ["Si–Si 3.10"]}, {"between": ["an intermediate with the bond broken and a new group on the centre", "an adduct"], "is_a_saddle": true, "energy_kJ_per_mol": 115.6, "changing_bonds_ang": ["Si–Si 3.20", "O–H 1.47", "O–H 1.05"]}]}, "starts_in_the_search": 7679, "series": ["SiF₃ bound to a substituted Si, in which what changes is the group that leaves", "SiF₃–Si(OH)₃ with each etchant"], "structures_ang": {"the separate cluster": ["O 1.363 -0.586 1.087", "Si 0.091 0.315 0.614", "O -1.207 0.254 1.600", "O 0.373 1.918 0.498", "Si -0.400 -0.591 -1.482", "F 0.739 -0.324 -2.577", "F -1.744 0.005 -2.119", "F -0.609 -2.180 -1.470", "H 1.799 -0.452 1.944", "H -1.542 -0.602 1.909", "H 1.137 2.242 -0.004"], "the reactants' complex": ["O -0.122 -0.445 1.116", "Si -0.007 1.006 0.365", "O 1.390 1.791 0.641", "O -1.211 1.987 0.817", "Si -0.171 0.537 -1.924", "F -1.536 -0.208 -2.332", "F 0.995 -0.432 -2.461", "F -0.106 1.816 -2.896", "O -2.686 -1.570 1.071", "O 2.002 -1.974 0.725", "O -3.645 0.957 0.631", "O 3.550 0.249 0.060", "H 0.636 -1.093 0.992", "H -1.742 -1.293 1.092", "H -2.156 1.654 0.744", "H 2.656 -1.294 0.443", "H -2.752 -2.179 0.321", "H -4.005 1.041 -0.265", "H 1.911 -2.570 -0.035", "H -3.422 -0.003 0.735", "H 2.236 1.309 0.452", "H 3.825 0.320 -0.869", "H 4.361 0.392 0.576"], "saddle 1": ["O 0.006 1.328 0.366", "Si -0.855 0.336 -0.731", "O -2.076 1.266 -1.314", "O 0.080 0.095 -2.052", "Si -1.441 -1.621 0.455", "F -1.585 -3.108 -0.237", "F -3.084 -1.298 0.092", "F -1.808 -1.660 2.059", "O 0.282 -1.907 0.795", "O 0.713 3.711 -0.260", "O 1.979 -1.711 -1.378", "O 1.463 0.169 1.905", "H 0.284 2.282 0.104", "H -2.863 1.394 -0.764", "H 0.833 -0.544 -1.943", "H 0.473 -2.741 1.257", "H 1.123 -0.741 1.647", "H 1.171 3.733 -1.117", "H -0.055 4.296 -0.372", "H 1.971 -2.518 -1.916", "H 1.457 -1.934 -0.570", "H 0.725 0.863 1.140", "H 1.207 0.309 2.832"], "intermediate 1": ["O 2.259 0.169 -0.243", "Si 1.068 -0.108 -1.381", "O 0.383 1.364 -1.631", "O 1.908 -0.517 -2.745", "Si -0.366 -1.796 -0.608", "F -0.894 -3.039 -1.545", "F 1.029 -2.727 -0.189", "F -1.800 -0.914 -1.030", "O 1.357 1.260 2.117", "O -2.003 1.635 -0.195", "O -0.886 -1.787 1.005", "O -1.091 0.616 2.011", "H 2.820 -0.584 0.000", "H -0.434 1.602 -1.142", "H 1.408 -0.773 -3.536", "H 1.752 0.923 1.275", "H 1.504 2.219 2.110", "H -2.304 0.788 -0.588", "H -2.731 2.269 -0.290", "H -1.068 -0.349 1.692", "H -0.095 0.919 2.077", "H -0.313 -2.301 1.597", "H -1.503 1.131 1.239"], "saddle 2": ["O 0.184 1.070 0.963", "Si 0.263 -0.595 0.526", "O -1.022 -0.651 -0.635", "O 1.618 -0.337 -0.539", "Si -0.850 -2.418 3.005", "F -1.893 -2.760 1.848", "F -1.407 -3.281 4.235", "F -1.099 -0.922 3.502", "O -0.902 0.501 -3.063", "O 0.817 3.192 -0.574", "O 1.371 1.435 -2.353", "O 0.666 -2.941 2.851", "H -0.400 1.254 1.713", "H -1.575 -1.443 -0.564", "H 1.563 0.687 -1.662", "H -1.612 1.157 -3.150", "H -1.051 0.057 -2.183", "H 0.024 3.720 -0.756", "H 0.526 2.481 0.060", "H 2.066 -1.148 -0.823", "H 1.166 2.244 -1.752", "H 1.081 -2.450 2.103", "H 0.466 1.149 -2.750"], "the products' complex": ["O -1.550 -1.448 0.634", "Si -1.111 -1.998 -0.869", "O 0.467 -2.401 -0.600", "O -1.323 -0.900 -2.041", "Si 0.416 2.301 -0.670", "F 1.234 0.832 -0.687", "F -0.409 3.793 -0.635", "F 1.741 3.060 -1.267", "O 2.022 -1.614 1.563", "O -0.702 1.664 -1.743", "O 0.084 -0.092 2.187", "O 0.268 2.161 1.005", "H -2.484 -1.239 0.799", "H 1.017 -2.637 -1.364", "H -1.048 0.053 -1.928", "H 1.583 -1.954 0.748", "H 0.188 0.829 1.739", "H -1.906 -3.176 -1.246", "H -1.428 2.259 -1.983", "H 2.821 -1.156 1.256", "H -0.613 -0.582 1.650", "H -0.214 2.881 1.441", "H 0.947 -0.634 2.010"], "intermediate 2": ["O 1.192 1.959 0.839", "Si -0.169 1.106 1.170", "O -0.753 1.669 2.609", "O -1.309 1.466 0.048", "Si 0.331 -1.178 1.339", "F 1.115 -0.973 2.818", "F -0.725 -2.250 1.969", "F 1.666 -1.819 0.653", "O -0.510 -1.631 -0.366", "O -3.028 -0.649 -0.458", "O 2.675 0.975 -1.232", "O 0.695 -0.554 -2.413", "H 1.759 1.656 0.087", "H -0.208 1.547 3.402", "H -2.020 0.811 -0.133", "H -0.062 -1.228 -1.182", "H -1.475 -1.406 -0.433", "H -3.664 -0.927 0.221", "H -3.513 -0.681 -1.298", "H 3.105 1.628 -1.808", "H 3.395 0.405 -0.916", "H 0.094 0.054 -2.873", "H 1.410 0.020 -2.046"]}, "run_times": ["search by a learned potential (OrbMol-v2) plus a model of solvation, 3 runs (11 to 23 atoms): 85 to 1,719 s each on 16 vCPUs (AMD EPYC, Intel Xeon).", "convergence of saddles, with the descents to their ends, by B3LYP-D4 in C-PCM water, in PySCF, 11 runs (23 atoms): 212 to 1,634 s each on 8 vCPUs (AMD EPYC, Intel Xeon).", "relaxation of the lowest candidates by B3LYP-D4 in C-PCM water, in PySCF, 6 runs (23 atoms): 49 to 618 s each on 8 vCPUs (AMD EPYC, Intel Xeon).", "vibrations by B3LYP-D4 in C-PCM water, in PySCF, 6 runs (23 atoms): 515 to 795 s each on 16 vCPUs (AMD EPYC, Intel Xeon).", "def2-TZVPD single points in PySCF, in four functionals in SMD water, and in ωB97M-V also in C-PCM and a vacuum, 17 runs (3 to 23 atoms): 18 to 1,326 s each on 4 vCPUs (AMD EPYC, Intel Xeon).", "relaxation of the lowest candidates by B3LYP-D4 in C-PCM water, in PySCF, 5 runs (3 to 12 atoms): 16 to 205 s each on 4 vCPUs (AMD EPYC).", "vibrations by B3LYP-D4 in C-PCM water, in PySCF, 5 runs (3 to 12 atoms): 7 to 321 s each on 4 vCPUs (AMD EPYC, Intel Xeon).", "search by a learned potential (OrbMol-v2) plus a model of solvation, 3 runs (3 to 8 atoms): 10 to 155 s each on 4 vCPUs (AMD EPYC)."]}